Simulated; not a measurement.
{"formula": "InTe", "space_group": "P6_3/mmc", "property": "plasma frequency and Fermi velocity", "method": {"name": "r²SCAN+rVV10", "program": "The DFT code and BoltzTraP2 26.3.1", "known_error": "In our tests on 28 metals, its plasma frequencies missed the measured ones by 13% in the median and were mostly too high, most of all in the magnets Fe and FeSn, at 1.7 and 2.6 times the measured."}, "notes": ["BoltzTraP2 interpolated the bands from 864 irreducible k-points. The sums over the Fermi surface are at 300 K, without spin–orbit coupling. The plasma frequency is Drude's, unscreened. All electrons are taken to have one mean free path λ, which isn't calculated. Correlations that make electrons heavier are left out."], "caution": "The crystal's structure or ground state is in some doubt; see the notes after the results.", "structure": {"cell": {"a": 4.264, "c": 7.61}, "sites": [["In", "2a", 0, 0, 0], ["Te", "2c", "1/3", "2/3", 0.25]], "relaxed_in": "r²SCAN+rVV10", "starting_structure": "a calculated one from the Alexandria database"}, "values": {"plasma_frequency_eV": 4.79, "rms_fermi_velocity_1e5_m_per_s": 9.19, "resistivity_times_mean_free_path_1e-16_ohm_m2": 20.4, "lowest_plasma_frequency_eV": 4.13, "highest_plasma_frequency_eV": 5.91, "resistivity_times_mean_free_path_along_best_axis_1e-16_ohm_m2": 14.1, "resistivity_times_mean_free_path_along_worst_axis_1e-16_ohm_m2": 26.3}, "ground_state": {"method": "r²SCAN+rVV10", "program": "dft", "energy_above_hull_meV_per_atom": 61, "magnetic_order": "none"}, "notes_on_the_results": {"notes": ["The plasma frequency is 4.13 eV in the ab plane and 5.91 along c, with a root mean square of 4.79. On their own k-mesh, these sums have 0.31 states per eV and atom at the Fermi level.", "The resistivity times λ is 26.3 × 10⁻¹⁶ Ω m² in the ab plane and 14.1 along c, with a harmonic mean of 20.4.", "The remaining notes are on the crystal's structure and ground state.", "The crystal lies 61 meV per atom above another structure of this formula, one built by analogy with a form of InSe, in space group R3m."]}, "run_times": {"this_property": ["r²SCAN+rVV10 single point with band energies, 2 runs (4 atoms, 405 k-points): 4 s (bands at 150 k-points) and 12 s (bands at 64 k-points) on 4 vCPUs.", "r²SCAN+rVV10 single point with band energies, 5 runs (4 atoms, 405 k-points): from 6 s (bands at 364 k-points) to 11 s (bands at 320 k-points) on 16 vCPUs, summing to 39 s.", "BoltzTraP2, band interpolation and Boltzmann transport, 4 runs (4 atoms, 2 bands): from 5 s (64 irreducible k-points) to 9 s (864 irreducible k-points) on 4 vCPUs (AMD EPYC), summing to 25 s.", "Together these used 13 vCPU-minutes."]}}